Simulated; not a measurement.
{"formula": "VRuAs", "space_group": "P-62m", "property": "magnetic ground state among collinear orders", "method": {"name": "r²SCAN", "program": "dft", "known_error": "On metals of V to Ni other than oxides and halides in our tests, it told rightly whether a magnet has a net moment or is an antiferromagnet in 82 of 96, made strong magnets' net moments 14% too large on average, and gave moments to 13 of 22 that have no magnetic order. Its competing phases and elements may have used any of our builds. Put on one zero, their energies agreed within 0.13 meV per atom in nine of ten, but about one magnetic run in fifty ended in another state."}, "notes": ["The moments are spins alone, and a site's is that within a sphere whose radius is about 0.4 of its atom's shortest bond.", "A label such as As1 counts that element's sites, in the structure's order.", "Plain r²SCAN's moments in the antiferromagnetic metals that we tested were about right where the measured ones are large, but 1 to 2 μB too high where those are about 2 μB or less. Plain r²SCAN also gives moments, small or large, to many metals that have no magnetic order.", "r²SCAN's large moments on V made several metals' volumes over 5% too large in our tests."], "caution": "Some of these results are doubtful; see the notes after them.", "structure": {"cell": {"a": 6.341, "c": 3.779}, "sites": [["V", "3f", 0.4114, 0, 0], ["Ru", "3g", 0.7491, 0, 0.5], ["As", "1a", 0, 0, 0], ["As", "2d", "1/3", "2/3", 0.5]], "relaxed_in": "r²SCAN", "starting_structure": "a calculated one from the Open Quantum Materials Database"}, "values": {"magnetic_order": "antiferromagnetic", "kind_of_order_is_decided_in_this_method": true, "net_moment_μB_per_formula_unit": 0.0, "site_moments_μB": {"V": [1.95, -1.95, 1.87, -1.87], "Ru": [0.05, -0.05, 0.02, -0.02], "As1": [0.04, -0.04]}, "list_of_orders": [{"order": "the ground state's order (spins opposed in 2/3 of the V–V pairs at 3.33 Å, none at 3.75 Å, none at 4.50 Å and 2/3 at 6.36 Å)", "energy_meV_per_magnetic_atom": -49}, {"order": "spins opposed in 2/3 of the V–V pairs at 3.33 Å, all at 3.75 Å, 2/3 at 4.50 Å and none at 6.36 Å", "energy_meV_per_magnetic_atom": -4.3}, {"order": "parallel spins", "energy_meV_per_magnetic_atom": 0}, {"order": "spins opposed in 2/3 of the V–V pairs at 3.33 Å, all at 3.75 Å, 2/3 at 4.50 Å and 2/3 at 6.36 Å", "energy_meV_per_magnetic_atom": 2.8}]}, "ground_state": {"method": "r²SCAN", "program": "dft", "energy_above_hull_meV_per_atom": 30}, "notes_on_the_results": {"notes": ["By their coarse meshes of k-points, the list's energies can be several meV off.", "The crystal lies 30 meV per atom above another structure of this formula, one from OQMD in space group F-43m.", "Spins are opposed in 2/3 of the V–V pairs at 3.32 Å and in none at 3.78 Å. The spins form (100) layers 1.0 to 2.3 Å apart, three up and three down.", "This is the lowest state found from ten collinear starts. The list's distances and energies, per V, are from rougher runs with fewer k-points, on the structure relaxed from parallel spins. With the two compared states relaxed and with the full k-points, this state lies 53 meV per V below parallel spins. The list leaves out further states, from +4.3 up.", "By our own fit to the orders' energies, the V–V pairs at 3.33 Å favour opposed spins, yet this order has 1/3 of them parallel. So a non-collinear order, which this search leaves out, may be lower.", "In its magnetic order, a distortion strains the crystal by up to 0.4% and shifts atoms by up to 0.03 Å, which is averaged out in the structure that is given."]}}